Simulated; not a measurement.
{"what": "Modifying a surface, as before an etch: added H, on bare rutile SnO₂(110)", "coverage": "2 H atoms in the cell, which is 1.6 per nm², or 1/3 for each (1×1) cell of the unreconstructed face", "series": "The coverage changes, through 2, 4, 6, 8, 12 and 18 in the cell.", "method": "Plane-wave PAW DFT in our DFT code, with a smooth cutoff centred on 570 eV, a Γ-centred 2×2 mesh, a dipole correction, and Gaussian smearing of 0.02 eV, extrapolated to zero. Slabs and gases were relaxed in r²SCAN+rVV10. RPBE, rev-vdW-DF2 and HSE06 are single points on the r²SCAN+rVV10 structures and lattice, and of those only rev-vdW-DF2 has dispersion. The cell keeps the untreated lattice, so a modified layer can be strained. Energies have no zero-point, thermal or spin–orbit terms, and none is a barrier. Each slab's energy had a search for lower electronic states, spin-polarised ones included (a lighter one in HSE06). Each gas is the lowest of a few shapes, in each functional's own lowest spin, which needn't be the measured ground state.", "starting_surface": "Sn₄₈O₉₆, over 128.8 Å². The slab was cut from the bulk crystal, with 4 trilayers, of which the lowest 2 are held. Its back is bare and relaxed. Binding on this face changes with the number of layers. On the bare slab, split water is bound about 0.1 eV (6%) more weakly than with five or six.", "search": "Basin hopping with short anneals, on the learned potentials PET-MAD-XS and PET-MAD-S (1.6), which have no spin, tried 5,770 structures, with the added atoms on the surface, in its bonds and beneath it. The surface's own atoms could move, but none was added or lost. A structure didn't count if a molecule had come off (but for a hydride that hydrogen bonds hold), if two like added atoms had bonded, if one lay among the held atoms, or if it stood over 6 Å above the starting top. DFT calculated 5 of them and relaxed 5, with PET-MAD-S choosing the optimiser's steps. DFT ranked them without spin, apart from the few that had a search for lower states, and then tried 1 of the others again with spin. The lowest in this cell needn't be the real surface's form, nor one that it can reach.", "known_errors": "This surface's values haven't been checked against measurements. On elemental metals, r²SCAN+rVV10 overbound 14 measured adatoms by a mean 12% of their bonds (0.41 eV), and RPBE erred by 5%. Against nine measured enthalpies of reactions among main-group gases, the bare electronic energies were off by a mean 2% (0.16 eV) in r²SCAN+rVV10, 8% in RPBE, 5% in rev-vdW-DF2 and 2% in HSE06. Against four of tungsten's fluorides, which also lack spin–orbit coupling, r²SCAN+rVV10 overbound by a mean 7% (0.9 eV). Removal energies haven't been checked against measurements, and aren't etch rates. They can jump by several eV between coverages, with how well the hole heals. Of about 1,600 whose remaining atoms another calculation also reached, a fifth were over 10% lower with the rest in its lowest known form. RPBE's removal energies can be far below the others'. In one test each on Si, TiN and HfO₂, relaxing the slabs in RPBE at its own volume raised them by 1, 5 and 19% (up to 0.65 eV), which closed under a fifth of that difference. A second search, twice as hard and from another seed, ended over 0.05 eV a cell above or below the first in 3 of 78 plain overlayers, and in 33 of 76 rebuilt layers. Those 33 differed by a median 3% of the mean reaction energy (0.04 eV), and four by over 10%. On the same structures and one k-point, VASP differed from our DFT code by a mean 0.7% in both 173 reaction energies (0.01 eV) and 100 removal energies (0.03 eV).", "doubts": ["Some of these results are doubtful; see the notes after them."], "lowest_structure_in_r²SCAN+rVV10": "The added atoms lie on the surface, and break none of its back bonds.", "reaction_energies_eV (negative is downhill)": [{"reaction": "1/2 H₂(g) → H(surface)", "mean_from_the_starting_surface": {"r²SCAN+rVV10": -1.09, "RPBE": -1.04, "rev-vdW-DF2": -1.24, "HSE06": -0.99}, "methods_on_its_sign": "they agree"}, {"reaction": "H(g) → H(surface)", "mean_from_the_starting_surface": {"r²SCAN+rVV10": -3.42, "RPBE": -3.33, "rev-vdW-DF2": -3.67, "HSE06": -3.26}, "methods_on_its_sign": "they agree"}], "the_modified_layer": {"about": "All in r²SCAN+rVV10, as means over each group. For the surface's own atoms, two numbers are the values before and after the modification. Bonds are judged by distance. A back bond joins two of the starting surface's atoms, other than H and terminal groups, and counts as broken once it's 25% longer or another atom has gone into it. ICOHP (more negative for a stronger covalent bond, and not a bond energy) and the bond order ICOBI come from our DFT code's own, still provisional projection, and compare only between bonds of the same elements. Bader's charges are left out where their basins are in doubt. Löwdin's depend on the projection, and show only trends.", "added_atoms": [{"atoms": "2 H, bonded to 1 O", "height_over_those_Å": 0.88, "Bader_charge_e": 0.61, "Löwdin_charge_e": 0.43, "H–O": {"length_Å": 0.962, "ICOHP_eV": -9.21, "ICOBI": 0.8}}], "lowest_and_highest_added_atom_over_the_starting_top_Å": [0.91, 0.91], "mean_distance_to_the_nearest_like_added_atom_Å": {"H": 6.7}, "the_surface's_atoms": [{"atoms": "2 O, bonded to 1 H of the added atoms", "rise_Å": 0.03, "Bader_charge_e": [-1.22, -1.27], "change_of_Löwdin_charge_e": 0.07, "back_bonds_an_atom": {"before": 2.0, "kept": 2.0}, "kept_back_bonds": {"to": "Sn", "length_Å": [1.978, 2.117], "ICOHP_eV": [-6.07, -3.99], "ICOBI": [0.688, 0.415]}}], "broken_back_bonds_in_the_cell": 0, "the_cell's_net_and_summed_absolute_moments_μB": {"after": [0.99, 0.9], "note": "No whole number of unpaired electrons gives that net moment for this count of electrons. It comes from partly filled bands on a coarse mesh, and needn't be real."}}, "levels_eV": {"about": "The edges are the highest filled and lowest empty levels on the mesh, from the vacuum over the top face. The whole slab's are often states of its untreated back, so the upper half's take only levels with a third or more of their weight above about the starting slab's middle, and can jump by 1 eV or more as a level crosses that share. They are a thin slab's, which may be surface states, and aren't the bulk's ionisation energy or electron affinity.", "edges": {"r²SCAN+rVV10": {"before": {"whole_slab": [-7.85, -6.41], "upper_half": [-7.85, -6.41]}, "after": "little or no gap, with the Fermi level at -4.59"}, "HSE06": {"before": {"whole_slab": [-8.66, -6.23], "upper_half": [-8.66, -6.23]}, "after": "little or no gap, with the Fermi level at -4.45"}}, "rise_of_the_vacuum_level_over_the_held_atoms'_potential": {"r²SCAN+rVV10": -1.5, "RPBE": -1.42, "rev-vdW-DF2": -1.43, "HSE06": -1.43}}, "other_structures": {"others_that_r²SCAN+rVV10_relaxed_to_within_0.01_to_0.2_eV_a_cell": 1, "some_with_other_sites_or_bonds (which needn't be the next lowest)": [{"r²SCAN+rVV10_energy_above_this_one_eV_a_cell": 0.25, "added_atoms": "2 H bonded to 1 O. Broken bonds of the surface's own: 1."}]}, "structure": {"about": "Relaxed in r²SCAN+rVV10, in Cartesian Å, and without its 102 deepest atoms.", "cell": [[11.709, 0.0, 0.0], [4.018, 10.997, 0.0], [0.0, 0.0, 32.0]], "added": ["H 11.53 0.26 15.80", "H 7.68 5.76 15.80"], "others": ["O 7.90 5.44 14.92", "O 4.05 10.94 14.92", "O 2.59 1.82 14.91", "O 5.26 3.69 14.91", "O 13.12 9.19 14.91", "O 10.45 7.32 14.91", "Sn 3.92 2.76 13.77", "Sn 11.79 8.26 13.77", "O 5.36 6.32 13.68", "O 9.21 0.82 13.67", "O 7.95 8.13 13.67", "O 11.80 2.63 13.67", "O 2.72 4.48 13.66", "O 10.59 9.97 13.66", "O 12.99 6.54 13.63", "O 5.12 1.04 13.63", "Sn 6.48 4.55 13.62", "Sn 14.35 10.05 13.62", "Sn 1.36 0.97 13.62", "Sn 9.22 6.47 13.62", "O 10.35 4.71 13.61", "O 6.51 10.21 13.61", "O 3.90 8.39 13.61", "O 7.74 2.89 13.61", "Sn 3.31 6.42 13.35", "Sn 8.56 10.09 13.35", "Sn 12.40 4.59 13.35", "Sn 7.16 0.92 13.35", "Sn 9.77 2.77 13.32", "Sn 5.93 8.27 13.32", "O 11.70 0.01 12.34", "O 7.85 5.51 12.34", "O 5.19 3.66 12.26", "O 13.06 9.16 12.26", "O 2.64 1.88 12.26", "O 10.50 7.38 12.26", "O 3.32 6.41 11.35", "O 8.56 10.07 11.35", "O 7.17 0.91 11.35", "O 12.41 4.58 11.35", "O 9.79 2.75 11.34", "O 5.94 8.24 11.34"]}, "notes_on_the_results": {"doubts": ["It has little or no gap in r²SCAN+rVV10, and the mesh was chosen for a slab with one.", "In r²SCAN+rVV10, aligned at the held atoms, its highest filled level lies at +0.3 eV from the starting surface's lowest empty one, so electrons have probably gone into the conduction band. The step to the next level is then no true gap, and the energy may depend more than usual on the cell, the mesh and the functional."]}, "run_times": ["r²SCAN+rVV10 relaxation of the starting surface in our DFT code, with other functionals' single points (144 atoms): 1,096 s on 16 vCPUs (AMD EPYC).", "r²SCAN+rVV10 relaxations of a gas in our DFT code, with other functionals' single points, 2 runs (1 to 2 atoms): 29 to 164 s each on 8 vCPUs (AMD EPYC).", "relaxations with the treatment undone, on the learned potential PET-MAD-S (1.6): 54 s on 16 vCPUs (AMD EPYC 9755).", "HSE06 single points in our DFT code, from r²SCAN+rVV10's states (144 atoms): 2,772 s on 32 vCPUs (AMD EPYC 9755).", "basin hopping on the learned potentials PET-MAD-XS and PET-MAD-S (1.6), 2 runs (146 atoms): 1,444 to 1,587 s each on 16 vCPUs (AMD EPYC, Intel Xeon).", "r²SCAN+rVV10 relaxations of a coverage's candidates in our DFT code, with other functionals' single points, 2 runs (146 atoms): 4,461 to 6,722 s each on 32 vCPUs (Intel Xeon, Intel Xeon 6975P-C).", "a look for atoms to remove, on the learned potential PET-MAD-S (1.6): 1 s on 16 vCPUs (Intel Xeon).", "HSE06 single points in our DFT code, from r²SCAN+rVV10's states (146 atoms): 78 s on one H100."]}